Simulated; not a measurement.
{"subject": "A step of wet etching: the Si–N bond of Si(CH₃)(OH)₂–NHSiH₃, attacked in water by HF₂⁻ with NH₄⁺, with 3 further water molecules", "context": "The cluster is a free molecule that stands for one site of SiCN, with no lattice to hold it. The etchant is met in buffered HF. Clusters and etchants are crossed systematically, so this needn't be a workable etch, and one step's rate isn't a film's etch rate.", "cluster_smiles": "C[Si:1](O)(O)[NH:2][SiH3]", "etchant_smiles": "[F-:3].F.[NH4+]", "numbered_atoms": "1 is the centre, 2 leaves it, and 3 or an atom like it attacks. Protons on N, O, S and halogens are free to move, so the names are of the starting forms.", "total_charge": 0, "method": {"search": "A learned potential (OrbMol-v2), with a correction for the solvent that we fitted to DFT, searched at random for the complexes, intermediates and saddles, with protons passing directly or by way of the other molecules. It kept only paths on which the named etchant breaks the named bond, though a water may bind the centre too, and which leave the cluster's other bonds whole. So an attack by another of the molecules, on another bond or on a capping group may be faster. Most of that search ran on a quicker network that we taught to copy the potential, which then refined the lowest. All structures are closed shells, so no path by way of radicals, or of the solid's own electrons and holes, was searched.", "structures_and_vibrations": "B3LYP-D4 in PySCF, in a C-PCM continuum of water with SMD's radii (but at least 2 Å for metals), then converged the lowest candidates, followed each saddle downhill to both its ends by relaxations in short steps, and gave the vibrations, by differences of its forces. Its basis is def2-SVP on H to F, and def2-TZVP on heavier atoms without the main groups' f functions, with diffuse functions on N, chalcogens and halogens. Every structure, vibration and energy here is from DFT or beyond. ", "energies": "Final energies are single points by PySCF, in the def2-TZVPD basis with density fitting, in SMD's continuum of water at 25 °C, with SMD18's radii for Br and I and at least 2 Å for each metal. Elements past Kr have def2's scalar-relativistic core potentials, and there is no other relativity, no spin–orbit coupling and no counterpoise correction. The second continuum is C-PCM, with 1.2 times the van der Waals radii (1.32 Å for H, and at least 2.4 Å for metals) and no surface tensions. The values in a vacuum are on the same structures. There most ions with two or more negative charges don't bind their last electrons, which only the basis holds in. CCSD(T) is a composite estimate of its basis limit in a vacuum, with ωB97M-V's solvation energy added: Hartree–Fock in quadruple zeta, MP2's correlation extrapolated from triple and quadruple zeta (both by PySCF), and Psi4's DLPNO-CCSD(T) less its local MP2 in triple zeta, with its normal cut-offs, but for a tight one on pairs and looser ones on triples. The bases are jun-cc-pV(n+d)Z for H, B to F and Al to Cl, cc-pwCVnZ for the d block, and aug-cc-pwCVnZ less its highest diffuse shell for the heavier p block, with core potentials from Cu on. The d block's outer cores and the heavier p block's d shells are correlated, and other cores are frozen. On 14 small reactions of ours, the local approximation was 0.014 eV (0.6% of their mean size) from canonical CCSD(T) on average, and at most 0.04 eV (3%), and bound every complex a little too weakly.", "charges_and_bond_orders": "Charges, Wiberg's bond orders (both in intrinsic atomic orbitals) and frontier levels are ωB97M-V's in SMD. Atoms are numbered by their lines in that point's own structure, and angles are in degrees.", "free_energies": "A free energy adds to each method's energy the zero-point and thermal terms of a rigid rotor and harmonic oscillator, with Grimme's free-rotor entropy for soft modes, at 1 mol/L. Each state is the lowest arrangement that was found for it, with no symmetry number or entropy of conformers, so values are for one bond. Changes of conformer and of hydrogen bonds, the moves of protons away from an intermediate's centre or within the reactants' and products' complexes, and a metal's uptake of water are all taken to be fast.", "barriers_and_rates": "The barrier is the largest rise in free energy along the path, from the separate reactants, their complex, or any intermediate that is reached before that rise's top. B3LYP-D4, with estimated thermal terms, judges which minima off the path are so reached. But where such a minimum seemed deep enough to raise the barrier, and its way in lay within about 30 kJ/mol of that top, ωB97M-V at 25 °C settles it for all methods. Every method's barrier is along the path that is lowest by ωB97M-V, which needn't be its own lowest. Rates are Eyring's, with no tunnelling or recrossing. The continuum is that of pure water at 25 °C at every temperature, which is a rough stand-in for a hot or concentrated bath, and its own entropy is counted in the energy. Bringing molecules together costs a gas's entropy here, so a barrier from the separate reactants probably grows too fast with temperature, by roughly 15 kJ/mol in 100 K, and these rates give no reliable activation energy."}, "known_errors": "These calculations missed their check against measurements, in every method. On 31 measured rates of molecules in water, ωB97M-V's barriers are 13 kJ/mol (17%) off on average, which is over a hundredfold in rate. It orders 49 of 53 clearly different pairs of molecules' rates rightly, but its differences are about as far off as the measured ones are large. Against 19 etch rates of Si, Ge and their compounds, each taken as one site's barrier, it's 27 kJ/mol (30%) off, and orders only 16 of 21 clear pairs rightly, so it doesn't predict selectivities. Its 22 activation energies are 30 kJ/mol (51%) too low on average. No molecule tested an oxidation, fluoride's attack on Si, or any bond of Si or Ge but Si–O, and nothing tested HfO₂, ZrO₂, a low-k film or any III–V compound but AlN. For Si–N bonds, ωB97M-V's barriers are 38 kJ/mol (40%) too low on average against six etch rates of silicon nitride, and they wrongly make it faster than silica in dilute HF. In our own tests, three new searches in place of the one, with an earlier and less thorough way of following them up, moved 102 barriers by 4 kJ/mol (6%) on average, 13 of them by over 10, and by at most 26. Converging and vibrating the structures again in a triple-zeta basis on every atom moved 21 smaller cases' barriers by 1.2 kJ/mol (1.4%) on average, and by at most 4. The forces leave out the grid's response. Adding it, on a finer grid, moved 34 structures' free energies by 0.3 kJ/mol on average (0.4% of a typical barrier), and by at most 3.", "separate_reactants": {"about": "The zero of every level is the cluster alone at 1 mol/L, and the etchant together with its waters at 1 mol/L, each in the continuum. That leaves out the coming together of HF₂⁻ and NH₄⁺ from a dilute bath, whose free energy is +11 kJ/mol by ωB97M-V at 1 mol/L, from three waters round each.", "cluster": {"centre": "Si2", "centre's_charge": 1.8, "centre's_neighbours": [{"atoms": "Si2–N5", "group": "NH(Si), which leaves", "length_ang": 1.716, "bond_order": 0.78, "charge": -1.21, "hydrogen_bonds_accepted": 0}, {"atoms": "Si2–C1", "group": "CH₃", "length_ang": 1.847, "bond_order": 0.8, "charge": -0.94, "angle_from_the_leaving_atom": 115}, {"atoms": "Si2–O3", "group": "OH", "length_ang": 1.658, "bond_order": 0.73, "charge": -0.91, "hydrogen_bonds_accepted": 0, "angle_from_the_leaving_atom": 102}, {"atoms": "Si2–O4", "group": "OH", "length_ang": 1.66, "bond_order": 0.74, "charge": -0.91, "hydrogen_bonds_accepted": 0, "angle_from_the_leaving_atom": 112}], "highest_filled_eV": -9.726, "lowest_empty_eV": 0.77, "imaginary_modes_counted_as_real_per_cm": ["8i"]}, "etchant_with_its_waters": {"molecules": "HF₂⁻ + NH₄⁺ + 3 H₂O", "highest_filled_eV": -11.541}}, "mechanism": "associative: the centre takes a new group, and the bond breaks afterwards", "lowest_path_found": [{"point": "the reactants' complex", "molecules": "Si₂CH₁₀NO₂⁺ + 2 F⁻ + NH₄⁺ + 3 H₂O", "free_energy_at_25_C_kJ_per_mol": {"ωB97M-V": 31.4, "PBE0-D3(BJ)": 22.6, "r²SCAN-D4": 18.8, "LC-ωPBE-D3(BJ)": 27.1, "ωB97M-V in C-PCM": 39.5}, "energy_without_thermal_terms_by_ωB97M-V_kJ_per_mol": -44.4, "centre": "Si2", "centre's_charge": 1.8, "centre's_neighbours": [{"atoms": "Si2–N5", "group": "NH₂(Si), which leaves", "length_ang": 1.84, "bond_order": 0.56, "charge": -0.99, "hydrogen_bonds_accepted": 0}, {"atoms": "Si2–C1", "group": "CH₃", "length_ang": 1.837, "bond_order": 0.83, "charge": -0.94, "angle_from_the_leaving_atom": 108}, {"atoms": "Si2–O3", "group": "OH", "length_ang": 1.618, "bond_order": 0.83, "charge": -0.94, "hydrogen_bonds_accepted": 0, "angle_from_the_leaving_atom": 106}, {"atoms": "Si2–O4", "group": "OH", "length_ang": 1.627, "bond_order": 0.81, "charge": -0.93, "hydrogen_bonds_accepted": 0, "angle_from_the_leaving_atom": 105}]}, {"point": "saddle 1", "what": "Between the two ends of its descents, Si2–F7 forms.", "unstable_mode_per_cm": "121i", "that_mode_mostly_changes": ["Si2–F7"], "free_energy_at_25_C_kJ_per_mol": {"ωB97M-V": 60.5, "PBE0-D3(BJ)": 61.0, "r²SCAN-D4": 54.0, "LC-ωPBE-D3(BJ)": 60.8, "ωB97M-V in C-PCM": 67.3}, "energy_without_thermal_terms_by_ωB97M-V_kJ_per_mol": -6.3, "centre": "Si2", "centre's_charge": 1.75, "centre's_neighbours": [{"atoms": "Si2–N5", "group": "NH(Si), which leaves", "length_ang": 1.751, "bond_order": 0.72, "charge": -1.16, "hydrogen_bonds_accepted": 1}, {"atoms": "Si2–C1", "group": "CH₃", "length_ang": 1.864, "bond_order": 0.8, "charge": -0.91, "angle_from_the_leaving_atom": 120}, {"atoms": "Si2–O3", "group": "OH", "length_ang": 1.718, "bond_order": 0.62, "charge": -0.88, "hydrogen_bonds_accepted": 1, "angle_from_the_leaving_atom": 93}, {"atoms": "Si2–O4", "group": "OH", "length_ang": 1.668, "bond_order": 0.73, "charge": -0.91, "hydrogen_bonds_accepted": 0, "angle_from_the_leaving_atom": 118}, {"atoms": "Si2–F7", "group": "F", "length_ang": 2.207, "bond_order": 0.21, "charge": -0.66, "hydrogen_bonds_accepted": 2, "angle_from_the_leaving_atom": 82}], "other_imaginary_modes_counted_as_real_per_cm": ["46i"]}, {"point": "intermediate 1", "what": "an adduct", "molecules": "Si₂CH₉NO₂F⁻ + HF + NH₄⁺ + 3 H₂O", "free_energy_at_25_C_kJ_per_mol": {"ωB97M-V": 49.8, "PBE0-D3(BJ)": 54.0, "r²SCAN-D4": 48.9, "LC-ωPBE-D3(BJ)": 54.5, "ωB97M-V in C-PCM": 50.6}, "energy_without_thermal_terms_by_ωB97M-V_kJ_per_mol": -18.6, "centre": "Si2", "centre's_charge": 1.77, "centre's_neighbours": [{"atoms": "Si2–N5", "group": "NH(Si), which leaves", "length_ang": 1.739, "bond_order": 0.76, "charge": -1.18, "hydrogen_bonds_accepted": 0}, {"atoms": "Si2–C1", "group": "CH₃", "length_ang": 1.877, "bond_order": 0.77, "charge": -0.92, "angle_from_the_leaving_atom": 121}, {"atoms": "Si2–O3", "group": "OH", "length_ang": 1.832, "bond_order": 0.49, "charge": -0.84, "hydrogen_bonds_accepted": 1, "angle_from_the_leaving_atom": 93}, {"atoms": "Si2–O4", "group": "OH", "length_ang": 1.703, "bond_order": 0.66, "charge": -0.88, "hydrogen_bonds_accepted": 1, "angle_from_the_leaving_atom": 120}, {"atoms": "Si2–F7", "group": "F", "length_ang": 1.796, "bond_order": 0.4, "charge": -0.62, "hydrogen_bonds_accepted": 1, "angle_from_the_leaving_atom": 88}]}, {"point": "saddle 2", "what": "Between the two ends of its descents, H30 moves from O11 to N5.", "unstable_mode_per_cm": "837i", "that_mode_mostly_changes": ["N5–H30", "O11–H30"], "free_energy_at_25_C_kJ_per_mol": {"ωB97M-V": 61.2, "PBE0-D3(BJ)": 56.7, "r²SCAN-D4": 47.5, "LC-ωPBE-D3(BJ)": 57.8, "ωB97M-V in C-PCM": 70.2}, "energy_without_thermal_terms_by_ωB97M-V_kJ_per_mol": -6.3, "centre": "Si2", "centre's_charge": 1.77, "centre's_neighbours": [{"atoms": "Si2–N5", "group": "NH(Si), which leaves", "length_ang": 1.818, "bond_order": 0.62, "charge": -1.08, "hydrogen_bonds_accepted": 1}, {"atoms": "Si2–C1", "group": "CH₃", "length_ang": 1.875, "bond_order": 0.78, "charge": -0.92, "angle_from_the_leaving_atom": 120}, {"atoms": "Si2–O3", "group": "OH", "length_ang": 1.77, "bond_order": 0.54, "charge": -0.9, "hydrogen_bonds_accepted": 1, "angle_from_the_leaving_atom": 86}, {"atoms": "Si2–O4", "group": "OH", "length_ang": 1.681, "bond_order": 0.73, "charge": -0.91, "hydrogen_bonds_accepted": 0, "angle_from_the_leaving_atom": 120}, {"atoms": "Si2–F7", "group": "F", "length_ang": 1.824, "bond_order": 0.4, "charge": -0.65, "hydrogen_bonds_accepted": 1, "angle_from_the_leaving_atom": 86}], "other_changing_bonds": [{"atoms": "N5–H30", "length_ang": 1.354, "bond_order": 0.37}, {"atoms": "O11–H30", "length_ang": 1.174, "bond_order": 0.47}], "other_imaginary_modes_counted_as_real_per_cm": ["42i"]}, {"point": "intermediate 2", "what": "an adduct", "molecules": "Si₂CH₁₀NO₂F + F⁻ + NH₄⁺ + 3 H₂O", "free_energy_at_25_C_kJ_per_mol": {"ωB97M-V": 13.2, "PBE0-D3(BJ)": 16.6, "r²SCAN-D4": 9.3, "LC-ωPBE-D3(BJ)": 17.8, "ωB97M-V in C-PCM": 15.0}, "energy_without_thermal_terms_by_ωB97M-V_kJ_per_mol": -70.4, "centre": "Si2", "centre's_charge": 1.81, "centre's_neighbours": [{"atoms": "Si2–N5", "group": "NH₂(Si), which leaves", "length_ang": 2.173, "bond_order": 0.31, "charge": -0.96, "hydrogen_bonds_accepted": 0}, {"atoms": "Si2–C1", "group": "CH₃", "length_ang": 1.865, "bond_order": 0.8, "charge": -0.92, "angle_from_the_leaving_atom": 87}, {"atoms": "Si2–O3", "group": "OH", "length_ang": 1.684, "bond_order": 0.68, "charge": -0.88, "hydrogen_bonds_accepted": 1, "angle_from_the_leaving_atom": 82}, {"atoms": "Si2–O4", "group": "OH", "length_ang": 1.661, "bond_order": 0.74, "charge": -0.91, "hydrogen_bonds_accepted": 1, "angle_from_the_leaving_atom": 87}, {"atoms": "Si2–F7", "group": "F", "length_ang": 1.7, "bond_order": 0.52, "charge": -0.65, "hydrogen_bonds_accepted": 0, "angle_from_the_leaving_atom": 175}]}, {"point": "saddle 3", "what": "Between the two ends of its descents, Si2–N5 breaks.", "unstable_mode_per_cm": "135i", "that_mode_mostly_changes": ["Si2–N5"], "free_energy_at_25_C_kJ_per_mol": {"ωB97M-V": 12.8, "PBE0-D3(BJ)": 17.1, "r²SCAN-D4": 9.1, "LC-ωPBE-D3(BJ)": 19.7, "ωB97M-V in C-PCM": 13.8}, "energy_without_thermal_terms_by_ωB97M-V_kJ_per_mol": -68.3, "note": "By ωB97M-V, with the thermal terms, it lies under a neighbouring minimum, and so is no barrier from that side.", "centre": "Si2", "centre's_charge": 1.83, "centre's_neighbours": [{"atoms": "Si2–N5", "group": "NH₂(Si), which leaves", "length_ang": 2.393, "bond_order": 0.22, "charge": -0.98, "hydrogen_bonds_accepted": 0}, {"atoms": "Si2–C1", "group": "CH₃", "length_ang": 1.857, "bond_order": 0.81, "charge": -0.92, "angle_from_the_leaving_atom": 84}, {"atoms": "Si2–O3", "group": "OH", "length_ang": 1.674, "bond_order": 0.7, "charge": -0.88, "hydrogen_bonds_accepted": 1, "angle_from_the_leaving_atom": 80}, {"atoms": "Si2–O4", "group": "OH", "length_ang": 1.648, "bond_order": 0.76, "charge": -0.91, "hydrogen_bonds_accepted": 1, "angle_from_the_leaving_atom": 84}, {"atoms": "Si2–F7", "group": "F", "length_ang": 1.676, "bond_order": 0.55, "charge": -0.63, "hydrogen_bonds_accepted": 0, "angle_from_the_leaving_atom": 176}]}, {"point": "the products' complex", "molecules": "SiCH₅O₂F + SiH₅N + F⁻ + NH₄⁺ + 3 H₂O", "free_energy_at_25_C_kJ_per_mol": {"ωB97M-V": -23.7, "PBE0-D3(BJ)": -30.5, "r²SCAN-D4": -34.7, "LC-ωPBE-D3(BJ)": -21.6, "ωB97M-V in C-PCM": -27.2}, "energy_without_thermal_terms_by_ωB97M-V_kJ_per_mol": -90.0, "centre": "Si2", "centre's_charge": 1.88, "centre's_neighbours": [{"atoms": "Si2–N5", "group": "NH₂(Si), which leaves", "length_ang": 3.746, "bond_order": 0, "charge": -1.0, "hydrogen_bonds_accepted": 1}, {"atoms": "Si2–C1", "group": "CH₃", "length_ang": 1.839, "bond_order": 0.81, "charge": -0.94}, {"atoms": "Si2–O3", "group": "OH", "length_ang": 1.621, "bond_order": 0.82, "charge": -0.95, "hydrogen_bonds_accepted": 0}, {"atoms": "Si2–O4", "group": "OH", "length_ang": 1.638, "bond_order": 0.76, "charge": -0.92, "hydrogen_bonds_accepted": 1}, {"atoms": "Si2–F7", "group": "F", "length_ang": 1.631, "bond_order": 0.6, "charge": -0.6, "hydrogen_bonds_accepted": 0}]}], "barrier": {"at_25_C_kJ_per_mol": {"ωB97M-V": 61.2, "PBE0-D3(BJ)": 61.0, "r²SCAN-D4": 54.0, "LC-ωPBE-D3(BJ)": 60.8, "ωB97M-V in C-PCM": 70.2}, "range_over_the_methods_kJ_per_mol": 16.2, "that_range_as_percent_of_ωB97M-V's_barrier": 26, "by_ωB97M-V_it_runs": "from the separate reactants to saddle 2", "its_parts_by_ωB97M-V_kJ_per_mol": {"energy_in_a_vacuum": -1.9, "the_continuum": -4.4, "zero_point_energy": 8.7, "thermal_enthalpy": -3.6, "minus_T_times_entropy": 62.4}, "the_same_rise_by_the_structures'_B3LYP-D4_kJ_per_mol": 68.8}, "rates": [{"celsius": 25, "barrier_by_ωB97M-V_kJ_per_mol": 61.2, "log10_of_the_rate_per_second_with_1_mol_per_L_of_etchant_with_its_parts_together": {"ωB97M-V": 2.1, "PBE0-D3(BJ)": 2.1, "r²SCAN-D4": 3.3, "LC-ωPBE-D3(BJ)": 2.1, "ωB97M-V in C-PCM": 0.5}}, {"celsius": 80, "barrier_by_ωB97M-V_kJ_per_mol": 73.2, "log10_of_the_rate_per_second_with_1_mol_per_L_of_etchant_with_its_parts_together": {"ωB97M-V": 2.0, "PBE0-D3(BJ)": 2.2, "r²SCAN-D4": 3.2, "LC-ωPBE-D3(BJ)": 2.2, "ωB97M-V in C-PCM": 0.7}}], "another_path": {"mechanism": "associative: the centre takes a new group, and the bond breaks afterwards", "points": ["the reactants' complex", {"point": "saddle 4", "what": "Between the two ends of its descents, Si2–F7 forms.", "unstable_mode_per_cm": "165i", "that_mode_mostly_changes": ["Si2–F7"], "free_energy_at_25_C_kJ_per_mol": {"ωB97M-V": 69.0, "PBE0-D3(BJ)": 67.3, "r²SCAN-D4": 60.0, "LC-ωPBE-D3(BJ)": 69.5, "ωB97M-V in C-PCM": 73.6}, "energy_without_thermal_terms_by_ωB97M-V_kJ_per_mol": -13.6, "centre": "Si2", "centre's_charge": 1.77, "centre's_neighbours": [{"atoms": "Si2–N5", "group": "NH₂(Si), which leaves", "length_ang": 1.888, "bond_order": 0.51, "charge": -0.96, "hydrogen_bonds_accepted": 0}, {"atoms": "Si2–C1", "group": "CH₃", "length_ang": 1.844, "bond_order": 0.83, "charge": -0.92, "angle_from_the_leaving_atom": 103}, {"atoms": "Si2–O3", "group": "OH", "length_ang": 1.66, "bond_order": 0.72, "charge": -0.88, "hydrogen_bonds_accepted": 1, "angle_from_the_leaving_atom": 93}, {"atoms": "Si2–O4", "group": "OH", "length_ang": 1.617, "bond_order": 0.85, "charge": -0.93, "hydrogen_bonds_accepted": 0, "angle_from_the_leaving_atom": 102}, {"atoms": "Si2–F7", "group": "F", "length_ang": 2.432, "bond_order": 0.15, "charge": -0.73, "hydrogen_bonds_accepted": 1, "angle_from_the_leaving_atom": 165}]}, "intermediate 2", "saddle 3", "the products' complex"], "barrier_at_25_C_kJ_per_mol": {"ωB97M-V": 69.0, "PBE0-D3(BJ)": 67.3, "r²SCAN-D4": 60.0, "LC-ωPBE-D3(BJ)": 69.5, "ωB97M-V in C-PCM": 73.6}}, "net_reaction": {"about": "That bond's reaction with the neutral reagent, between separate molecules in the continuum with no explicit water, each at 1 mol/L but for water, which is pure. Against eight measured equilibria, ωB97M-V's net reactions are 28 kJ/mol (109%) too favourable for the four in which HF replaces a borate's OH, and 6 (47%) off on average for the rest. Against the NBS tables (Wagman et al., J. Phys. Chem. Ref. Data 11, Suppl. 2, 1982), ωB97M-V in SMD hydrates a lone HF 14 kJ/mol (43%) too weakly, and a water 4 kJ/mol (16%) too strongly, which by itself makes the side with HF too high.", "smiles": "C[Si](O)(O)N[SiH3] + F >> C[Si](O)(O)F + N[SiH3]", "free_energy_at_25_C_kJ_per_mol": {"ωB97M-V": -77.1, "PBE0-D3(BJ)": -72.8, "r²SCAN-D4": -81.3, "LC-ωPBE-D3(BJ)": -72.3, "CCSD(T)": -75.5, "ωB97M-V in C-PCM": -78.0}, "energy_without_thermal_terms_by_ωB97M-V_kJ_per_mol": -72.3}, "other_saddles_or_held_points": {"about": "These are the structures' own B3LYP-D4 energies, with no thermal terms, above the reactants' complex. None is on the paths above.", "list": [{"between": ["intermediate 2", "an adduct"], "is_a_saddle": true, "energy_kJ_per_mol": 58.3, "changing_bonds_ang": ["O–H 1.30", "F–H 1.13", "O–H 1.22", "O–H 1.13"]}, {"between": ["the reactants' complex", "an adduct"], "is_a_saddle": true, "energy_kJ_per_mol": 75.1, "changing_bonds_ang": ["Si–F 2.18"]}]}, "starts_in_the_search": 10192, "series": ["Si(OH)₂R–NHSiH₃, in which what changes is the group R on the centre", "Si(CH₃)(OH)₂–NHSiH₃ with each etchant"], "structures_ang": {"the separate cluster": ["C -0.008 -0.549 2.143", "Si 0.574 -0.243 0.418", "O 1.085 1.316 0.178", "O 1.817 -1.319 0.195", "N -0.629 -0.401 -0.797", "Si -1.190 0.758 -1.954", "H 0.818 -0.447 2.865", "H -0.801 0.164 2.418", "H -0.417 -1.569 2.237", "H 1.729 1.692 0.794", "H 2.208 -1.370 -0.691", "H -1.064 -1.321 -0.870", "H -2.268 0.112 -2.743", "H -0.120 1.199 -2.888", "H -1.734 1.979 -1.305"], "the reactants' complex": ["C 1.309 2.797 1.364", "Si 1.100 1.496 0.084", "O 2.126 0.249 0.194", "O 1.124 2.153 -1.405", "N -0.581 0.769 0.268", "Si -2.067 1.804 0.165", "F 1.712 -1.832 1.531", "F -0.909 -1.096 -1.614", "N 0.973 -2.844 -0.824", "O -2.337 -2.301 0.387", "O 0.386 0.417 -3.309", "O -0.627 -1.137 2.349", "H 0.599 3.626 1.223", "H 2.331 3.206 1.316", "H 1.156 2.373 2.369", "H 1.978 -0.565 0.781", "H 0.889 1.565 -2.178", "H -0.684 0.022 -0.485", "H -2.056 2.435 -1.168", "H -1.985 2.803 1.247", "H -3.220 0.901 0.339", "H 1.281 -2.523 0.134", "H -0.619 0.206 1.156", "H 1.779 -2.858 -1.457", "H 0.583 -3.790 -0.767", "H 0.243 -2.180 -1.191", "H -1.903 -1.897 -0.394", "H -1.818 -1.956 1.143", "H -0.227 0.798 -3.956", "H -0.162 -0.201 -2.755", "H 0.299 -1.460 2.151", "H -0.671 -0.979 3.303"], "saddle 1": ["C 2.377 -0.825 -1.414", "Si 1.036 -0.629 -0.135", "O 1.919 -0.510 1.334", "O 0.166 -1.998 0.257", "N 0.254 0.923 0.085", "Si 1.087 2.303 0.750", "F -0.318 -0.700 -1.877", "F -3.216 -1.189 1.312", "N -2.916 -0.612 -1.418", "O 0.225 1.248 -3.576", "O -1.612 0.356 2.129", "O 0.390 -0.706 3.585", "H 2.126 -1.606 -2.146", "H 3.340 -1.082 -0.944", "H 2.514 0.119 -1.965", "H 2.707 -1.067 1.398", "H -0.424 -2.277 -0.458", "H -0.364 1.169 -0.688", "H 2.494 2.415 0.284", "H 0.349 3.513 0.305", "H 1.094 2.276 2.232", "H -2.490 -0.516 1.704", "H -3.271 0.336 -1.586", "H -1.876 -0.647 -1.626", "H -3.084 -0.868 -0.424", "H -3.419 -1.264 -2.028", "H 0.036 0.507 -2.947", "H 1.126 1.525 -3.356", "H -0.978 -0.053 2.780", "H -1.022 0.590 1.358", "H 0.732 -0.094 4.253", "H 1.019 -0.637 2.820"], "intermediate 1": ["C -0.432 -0.847 -1.910", "Si -0.686 -1.274 -0.100", "O -0.676 -3.081 -0.396", "O 0.692 -1.480 0.880", "N -2.277 -1.304 0.602", "Si -3.143 0.019 1.286", "F -0.591 0.454 0.382", "F -0.979 -4.665 1.372", "N 2.610 0.540 0.664", "O 1.567 3.011 1.736", "O 0.215 2.730 -0.671", "O 2.360 1.615 -1.999", "H -0.938 -1.563 -2.576", "H 0.645 -0.888 -2.150", "H -0.788 0.164 -2.153", "H -1.203 -3.360 -1.159", "H 1.057 -2.376 0.857", "H -2.756 -2.202 0.613", "H -3.369 1.144 0.339", "H -2.520 0.594 2.509", "H -4.482 -0.499 1.684", "H -0.858 -3.976 0.603", "H 2.642 0.806 -0.343", "H 2.318 1.383 1.200", "H 3.535 0.233 0.975", "H 1.912 -0.231 0.796", "H 1.066 3.116 0.894", "H 2.200 3.745 1.747", "H -0.505 3.267 -1.034", "H -0.201 1.893 -0.351", "H 2.032 0.952 -2.625", "H 1.551 2.076 -1.674"], "saddle 2": ["C 0.320 -1.750 -0.238", "Si 1.422 -0.301 -0.684", "O 2.247 -0.186 0.878", "O 2.868 -0.577 -1.496", "N 0.854 1.399 -0.380", "Si 1.991 2.572 0.309", "F 0.590 -0.147 -2.299", "F -2.921 0.131 0.231", "N -2.164 -0.324 -2.259", "O -3.189 -2.330 1.148", "O -1.025 1.289 1.306", "O 0.477 -0.200 2.929", "H 0.831 -2.437 0.454", "H -0.016 -2.318 -1.118", "H -0.578 -1.378 0.281", "H 2.930 -0.856 1.019", "H 2.758 -0.672 -2.453", "H 0.404 1.783 -1.216", "H 3.378 2.369 -0.162", "H 1.528 3.906 -0.153", "H 1.936 2.544 1.786", "H -1.826 0.787 0.892", "H -2.447 -1.271 -2.531", "H -2.606 0.346 -2.898", "H -2.477 -0.132 -1.262", "H -1.128 -0.243 -2.333", "H -3.076 -1.406 0.808", "H -2.327 -2.746 1.002", "H -0.622 0.722 2.025", "H -0.174 1.338 0.499", "H 0.842 0.304 3.672", "H 1.199 -0.216 2.243"], "intermediate 2": ["C -0.317 -3.374 0.205", "Si -0.170 -1.543 0.527", "O 1.226 -0.879 1.197", "O -1.237 -0.492 -0.191", "N 1.010 -1.420 -1.295", "Si 2.748 -1.788 -1.178", "F -1.009 -1.532 2.006", "F -0.112 1.160 -1.840", "N -2.317 1.824 0.996", "O 1.481 1.789 0.197", "O -0.014 3.026 2.117", "O -1.927 3.004 -1.563", "H -0.783 -3.555 -0.776", "H 0.676 -3.851 0.187", "H -0.922 -3.875 0.974", "H 1.183 -0.778 2.160", "H -2.031 0.852 0.747", "H 0.860 -0.465 -1.663", "H 3.456 -0.578 -0.717", "H 3.253 -2.173 -2.520", "H 2.949 -2.920 -0.251", "H -0.881 0.105 -0.906", "H -2.396 2.352 0.100", "H -1.560 2.263 1.566", "H -3.206 1.826 1.503", "H 0.546 -2.035 -1.971", "H 0.904 1.652 -0.597", "H 1.536 0.893 0.590", "H 0.576 2.607 1.435", "H 0.311 2.697 2.968", "H -2.594 2.896 -2.257", "H -1.235 2.309 -1.749"], "saddle 3": ["C -0.331 -3.359 0.224", "Si -0.230 -1.548 0.626", "O 1.190 -0.906 1.235", "O -1.224 -0.488 -0.150", "N 1.067 -1.433 -1.382", "Si 2.784 -1.786 -1.233", "F -1.074 -1.544 2.075", "F -0.146 1.157 -1.805", "N -2.332 1.858 0.993", "O 1.487 1.748 0.205", "O -0.007 3.026 2.097", "O -1.952 3.009 -1.576", "H -0.798 -3.512 -0.761", "H 0.673 -3.810 0.189", "H -0.924 -3.898 0.977", "H 1.190 -0.794 2.198", "H -2.056 0.882 0.758", "H 0.882 -0.483 -1.735", "H 3.469 -0.590 -0.700", "H 3.379 -2.128 -2.553", "H 2.973 -2.946 -0.334", "H -0.843 0.106 -0.861", "H -2.412 2.376 0.091", "H -1.565 2.296 1.551", "H -3.217 1.876 1.507", "H 0.583 -2.070 -2.022", "H 0.899 1.622 -0.583", "H 1.529 0.852 0.598", "H 0.584 2.589 1.428", "H 0.304 2.704 2.957", "H -2.620 2.886 -2.268", "H -1.261 2.308 -1.747"], "the products' complex": ["C -1.249 -1.983 2.980", "Si -0.653 -0.501 2.068", "O -1.889 0.217 1.304", "O 0.625 -0.793 1.086", "N 0.113 -1.774 -1.371", "Si -1.180 -2.948 -1.362", "F -0.021 0.543 3.150", "F -1.467 2.079 -0.331", "N 2.268 1.417 0.382", "O 2.210 1.219 -2.448", "O -0.495 0.975 -2.439", "O 0.380 3.461 0.843", "H -2.078 -1.723 3.658", "H -1.612 -2.742 2.269", "H -0.437 -2.429 3.575", "H -1.723 0.967 0.641", "H 3.187 1.498 0.826", "H 1.007 -2.119 -1.730", "H -1.587 -3.418 -2.713", "H -2.350 -2.316 -0.709", "H -0.727 -4.118 -0.572", "H 0.445 -1.196 0.167", "H 1.783 0.554 0.706", "H 2.368 1.372 -0.658", "H 1.668 2.238 0.628", "H -0.106 -0.891 -1.855", "H 2.472 2.034 -2.901", "H 1.222 1.184 -2.525", "H -0.902 1.431 -1.645", "H -1.023 1.243 -3.204", "H -0.371 2.964 0.411", "H 0.121 3.556 1.772"], "saddle 4": ["C -1.310 -2.135 1.843", "Si -0.633 -0.824 0.736", "O 0.927 -0.959 0.185", "O -1.270 0.639 0.999", "N -1.364 -1.276 -0.945", "Si -0.727 -2.759 -1.784", "F 0.849 -0.362 2.609", "F -1.272 2.534 -0.640", "N 1.283 2.176 2.412", "O 1.305 2.904 -0.323", "O -0.803 0.907 -2.630", "O 1.894 0.603 -1.865", "H -0.602 -2.972 1.936", "H -1.496 -1.728 2.847", "H -2.258 -2.529 1.443", "H 1.503 -0.821 0.966", "H 1.346 2.433 1.397", "H -1.214 -0.458 -1.600", "H -1.779 -3.206 -2.719", "H -0.457 -3.776 -0.751", "H 0.495 -2.349 -2.497", "H -1.270 1.397 0.321", "H 1.106 1.120 2.519", "H 0.510 2.698 2.837", "H 2.152 2.441 2.886", "H -2.386 -1.342 -0.846", "H 1.665 2.175 -0.870", "H 0.323 2.840 -0.465", "H -1.021 1.601 -1.952", "H 0.172 0.827 -2.576", "H 1.647 -0.051 -1.172", "H 2.685 0.252 -2.300"]}, "run_times": ["search by a learned potential (OrbMol-v2) plus a model of solvation (32 atoms): 625 s on 32 vCPUs (AMD EPYC).", "convergence of saddles, with the descents to their ends, by B3LYP-D4 in C-PCM water, in PySCF, 6 runs (32 atoms): 800 to 2,803 s each on 8 vCPUs (AMD EPYC, Intel Xeon).", "relaxation of the lowest candidates by B3LYP-D4 in C-PCM water, in PySCF, 5 runs (32 atoms): 61 to 708 s each on 8 vCPUs (AMD EPYC, Intel Xeon).", "vibrations by B3LYP-D4 in C-PCM water, in PySCF, 8 runs (32 atoms): 809 to 1,149 s each on 32 vCPUs (AMD EPYC, Intel Xeon).", "def2-TZVPD single points in PySCF, in four functionals in SMD water, and in ωB97M-V also in C-PCM and a vacuum, 10 runs (32 atoms): 655 to 863 s each on 8 vCPUs (AMD EPYC, Intel Xeon).", "search by a learned potential (OrbMol-v2) plus a model of solvation, 2 runs (15 to 17 atoms): 196 to 483 s each on 16 vCPUs (AMD EPYC).", "relaxation of the lowest candidates by B3LYP-D4 in C-PCM water, in PySCF, 5 runs (2 to 17 atoms): 12 to 168 s each on 4 vCPUs (AMD EPYC).", "vibrations by B3LYP-D4 in C-PCM water, in PySCF, 2 runs (15 to 17 atoms): 146 to 161 s each on 16 vCPUs (AMD EPYC, Intel Xeon).", "search by a learned potential (OrbMol-v2) plus a model of solvation, 3 runs (2 to 10 atoms): 11 to 195 s each on 4 vCPUs (AMD EPYC).", "vibrations by B3LYP-D4 in C-PCM water, in PySCF, 3 runs (2 to 10 atoms): 7 to 127 s each on 4 vCPUs (AMD EPYC, Intel Xeon).", "def2-TZVPD single points in PySCF, in four functionals in SMD water, and in ωB97M-V also in C-PCM and a vacuum, 5 runs (2 to 17 atoms): 11 to 171 s each on 4 vCPUs (AMD EPYC)."]}